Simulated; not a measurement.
{"material": "amorphous SiO₂/largely crystalline HfO₂ with an oxide layer of 75% Sc and 25% Ta", "family": "dipole layers between amorphous silica and largely crystalline hafnia", "design": {"dopant": "Ta", "codopant": "Sc", "share": 75}, "added_cations_1e14_per_cm2": {"Sc": 5.44, "Ta": 1.81}, "method": "Learned potentials made this structure. NEP89 quenched the two films, and PET-MAD relaxed them, and then, with every mass set to 25 u, melted the middle of the stack at 5000 K, held it at 3200 K for 4.5 ps, cooled it to 1400 K in 9 ps and then to 100 K, and relaxed it. r²SCAN at 500 eV (PAW, Γ point, dipole correction) then relaxed it for up to 12 steps, towards 0.12 eV/Å. Atoms tagged 0 stayed where the potentials put them, and those tagged 2 moved as one body. The undoped stacks' and crystalline oxides' values were calculated beforehand in the DFT code, with the same PAW files. A threshold shift is the vacuum step of a blank, which is the same stack with a layer of HfO₂, less this stack's.", "check_against_measurements": "This method missed its check: for six elements, differences between mean shifts were 0.32 V off, where 0.25 was allowed and predicting no change gives 0.44. That supports a large change's direction, and not its size. The other quantities are unchecked. Measured with Sc alone, in other stacks: −0.05 V for a whole film of its oxide, with fixed charge taken out (Adachi et al., ECS Transactions 11(4), 157, 2007).", "limits": "There is no silicon channel, gate metal or fixed charge, and the layer was put at the interface by hand. The potentials have no explicit long-range electrostatics. PET-MAD's energies favour large dipoles more than r²SCAN's do, so it probably exaggerates differences between layers. The slab's free faces can set its gap. The melt's height is fixed by an assumed volume for each oxide, which the added thickness mostly repeats.", "note": "This is one small glass. Its step scatters from glass to glass by 0.6 to 1.2 V, depending on the layer, so only the mean of many is a prediction. A state's shares are as the DFT code divides it among the atoms, and another division would give other shares.", "zero_of_the_shifts": "The blank only adds HfO₂ to HfO₂, which should shift nothing, yet its vacuum step lies 0.26 ± 0.05 V from that of the stack with no layer, for an unknown cause. So the zero of these shifts is unsure by about that much, and those from the blank were mostly more negative than the measured ones. This layer's mean shift is negative from the blank and positive from the stack with no layer, so the calculation doesn't show which way it moves a threshold.", "threshold_shift_of_all_cells_V": {"mean": -0.131, "standard_error": 0.081, "cells": 126, "mean_from_the_stack_with_no_layer": 0.129}, "r2SCAN": {"vacuum_step_hafnia_less_silica_eV": 0.045, "slab_gap_eV": 3.113, "highest_filled_state_shares": {"O": 0.96, "Si": 0.0, "Hf": 0.04, "Sc": 0.0, "Ta": 0.0}, "lowest_empty_state_shares": {"O": 0.23, "Si": 0.01, "Hf": 0.0, "Sc": 0.69, "Ta": 0.07}, "threshold_shift_V": -1.072, "largest_force_left_eV_per_angstrom": 0.08, "dopants": {"Sc": {"effective_coordination_number": 4.54, "oxygen_bond_angstrom": 2.06, "share_of_its_oxygens_on_Si": 0.43, "share_of_its_oxygens_on_Hf": 0.38}, "Ta": {"effective_coordination_number": 5.13, "oxygen_bond_angstrom": 1.944, "share_of_its_oxygens_on_Si": 0.18, "share_of_its_oxygens_on_Hf": 0.36}}, "Si_O_Si_bridges": 42, "oxygens_on_one_Si": 12, "O_O_bonds": 0}, "structure_from_the_learned_potentials": {"cell_angstrom": [10.5, 10.5, 29.0], "elements": "O Si O Si O O O O O O Si O Si O O O O Si O Si O O O Si O O Si O O O O Si Si Si O O Si O Si O O O O O O O Si Si Si O Si O Si Si O Si O O O O Si O Si Si O O O O O O Si O O Hf O O O O O O O Hf O O Hf O O Hf Hf Hf Hf O O O O O Hf O O O O O Hf O Hf Hf Hf O Hf O Hf Hf O O O Hf O Hf Hf O O O O Hf O O O O O O Hf O O Hf O O Hf O O Hf Hf O O O O Sc O O O O O Ta O Sc O Sc Sc O Sc O Sc O O Ta O O", "tags": "1000110001011011010110111001100111110001110011100010011110000100000001001121121222111222111222112121122121211221121121122122122221122211211222111111111111111111111111", "positions_angstrom": [[1.522, 3.526, 9.989], [8.499, 0.38, 6.47], [6.005, 5.307, 8.062], [9.253, 5.872, 7.005], [6.184, 1.854, 12.415], [6.711, 3.886, 10.194], [2.183, 1.842, 8.25], [8.112, 10.235, 7.913], [0.698, 2.908, 6.33], [6.585, 9.064, 9.674], [9.8, 2.844, 7.177], [0.506, 6.614, 10.318], [1.024, 2.122, 9.329], [5.594, 0.103, 7.443], [0.468, 2.953, 19.325], [8.443, 2.428, 11.204], [1.512, 9.627, 7.919], [7.471, 8.729, 11.015], [10.091, 1.973, 8.514], [9.464, 6.662, 9.838], [4.213, 4.127, 9.538], [7.318, 10.379, 5.458], [6.601, 1.091, 9.747], [3.008, 3.938, 10.611], [7.742, 10.276, 11.696], [7.854, 5.862, 6.172], [1.434, 7.113, 6.155], [10.436, 10.207, 12.465], [2.941, 8.557, 9.828], [1.994, 0.681, 5.89], [9.397, 4.352, 7.543], [1.463, 6.416, 11.62], [1.181, 0.515, 11.934], [0.868, 1.257, 14.51], [7.157, 7.813, 12.348], [1.99, 7.866, 12.072], [5.011, 2.874, 6.255], [5.503, 6.865, 5.954], [4.252, 7.87, 5.962], [8.835, 7.973, 10.55], [0.576, 5.889, 12.908], [0.889, 1.022, 10.462], [9.069, 6.907, 8.268], [4.816, 9.271, 5.246], [2.698, 10.356, 11.884], [2.673, 5.401, 11.28], [8.066, 4.047, 11.074], [2.5, 8.381, 8.311], [2.096, 2.129, 6.646], [8.59, 2.023, 6.447], [3.113, 8.826, 11.417], [5.71, 4.23, 5.674], [5.738, 3.947, 8.938], [0.906, 5.554, 14.516], [7.9, 4.583, 12.592], [7.208, 1.324, 11.242], [1.654, 2.024, 15.69], [1.685, 7.072, 7.775], [0.053, 6.23, 6.037], [9.991, 10.393, 6.164], [1.025, 9.971, 6.389], [3.503, 2.85, 11.682], [6.66, 10.376, 8.625], [6.28, 5.552, 6.461], [3.852, 8.416, 7.429], [5.303, 1.534, 5.373], [3.381, 3.003, 6.221], [5.571, 2.79, 7.799], [1.128, 8.597, 5.561], [5.398, 2.672, 18.962], [5.718, 0.02, 5.82], [2.946, 6.941, 5.47], [1.132, 5.527, 20.127], [5.862, 9.935, 16.068], [6.393, 9.199, 21.934], [4.619, 10.418, 20.038], [1.117, 10.413, 20.069], [6.39, 3.952, 21.935], [8.181, 5.221, 20.119], [8.143, 3.626, 23.746], [8.142, 8.878, 23.747], [4.64, 5.066, 22.229], [1.484, 1.703, 13.074], [9.765, 1.203, 14.604], [9.666, 1.609, 19.745], [9.891, 9.2, 21.93], [1.149, 1.184, 23.694], [8.141, 10.315, 22.22], [9.83, 6.197, 19.62], [2.787, 9.838, 19.181], [6.244, 1.041, 19.529], [9.894, 1.226, 21.739], [4.643, 1.184, 23.693], [2.889, 3.953, 21.936], [7.877, 2.562, 19.639], [9.556, 0.738, 17.957], [4.643, 10.314, 22.221], [4.553, 5.736, 16.45], [1.14, 3.624, 23.754], [7.968, 6.219, 15.482], [7.618, 3.159, 15.556], [6.392, 6.476, 21.744], [2.891, 7.73, 23.325], [5.855, 5.438, 14.043], [2.891, 2.477, 23.321], [2.976, 5.944, 19.453], [9.892, 2.48, 23.322], [9.584, 7.999, 18.969], [2.855, 0.335, 16.319], [1.137, 8.877, 23.748], [1.142, 5.065, 22.228], [0.465, 8.677, 15.759], [7.368, 0.291, 14.908], [2.894, 1.23, 21.733], [4.608, 3.22, 14.302], [8.468, 9.386, 18.224], [4.637, 3.624, 23.749], [6.503, 4.233, 19.4], [1.426, 3.043, 17.654], [9.895, 3.949, 21.934], [8.134, 1.187, 23.691], [2.49, 4.624, 17.992], [1.148, 6.437, 23.697], [1.14, 10.316, 22.22], [8.067, 10.418, 19.999], [2.896, 6.48, 21.741], [2.89, 9.204, 21.939], [9.891, 6.476, 21.744], [8.143, 6.436, 23.699], [9.88, 5.492, 17.705], [8.532, 1.402, 16.273], [6.39, 1.227, 21.735], [4.643, 8.874, 23.747], [6.392, 7.728, 23.325], [9.544, 8.169, 14.062], [6.972, 0.595, 17.521], [9.892, 7.732, 23.323], [4.782, 5.195, 20.004], [5.767, 8.188, 15.086], [6.39, 2.479, 23.319], [8.143, 5.066, 22.226], [4.642, 6.433, 23.703], [9.839, 3.049, 16.777], [6.82, 8.443, 17.48], [3.578, 6.546, 13.824], [8.84, 9.972, 13.615], [9.251, 9.452, 16.332], [7.127, 4.995, 17.604], [1.42, 10.204, 14.778], [2.952, 7.85, 19.116], [4.358, 0.438, 14.9], [4.012, 5.073, 14.822], [4.314, 9.971, 17.375], [8.694, 6.452, 13.627], [2.11, 4.53, 14.799], [6.312, 6.752, 16.506], [6.593, 3.552, 13.861], [1.104, 6.859, 15.432], [5.32, 7.412, 13.317], [2.559, 1.391, 18.01], [4.146, 1.675, 13.073], [1.708, 9.386, 17.197], [9.911, 4.957, 14.806], [8.773, 4.669, 16.478], [8.928, 5.192, 10.328], [4.589, 8.618, 11.943]]}, "structure_after_r2SCAN": {"cell_angstrom": [10.5, 10.5, 29.0], "elements": "O Si O Si O O O O O O Si O Si O O O O Si O Si O O O Si O O Si O O O O Si Si Si O O Si O Si O O O O O O O Si Si Si O Si O Si Si O Si O O O O Si O Si Si O O O O O O Si O O Hf O O O O O O O Hf O O Hf O O Hf Hf Hf Hf O O O O O Hf O O O O O Hf O Hf Hf Hf O Hf O Hf Hf O O O Hf O Hf Hf O O O O Hf O O O O O O Hf O O Hf O O Hf O O Hf Hf O O O O Sc O O O O O Ta O Sc O Sc Sc O Sc O Sc O O Ta O O", "tags": "1000110001011011010110111001100111110001110011100010011110000100000001001121121222111222111222112121122121211221121121122122122221122211211222111111111111111111111111", "positions_angstrom": [[1.499, 3.533, 9.959], [8.499, 0.38, 6.47], [6.005, 5.307, 8.062], [9.253, 5.872, 7.005], [6.107, 1.782, 12.365], [6.719, 3.852, 10.168], [2.183, 1.842, 8.25], [8.112, 10.235, 7.913], [0.698, 2.908, 6.33], [6.559, 9.034, 9.629], [9.8, 2.844, 7.177], [0.495, 6.586, 10.271], [1.02, 2.116, 9.326], [5.594, 0.103, 7.443], [0.292, 2.797, 19.238], [8.414, 2.363, 11.201], [1.512, 9.627, 7.919], [7.407, 8.667, 10.99], [10.091, 1.973, 8.514], [9.444, 6.629, 9.84], [4.217, 4.128, 9.546], [7.318, 10.379, 5.458], [6.583, 1.077, 9.734], [2.988, 3.918, 10.595], [7.668, 10.209, 11.676], [7.854, 5.862, 6.172], [1.434, 7.113, 6.155], [10.325, 10.123, 12.368], [2.912, 8.534, 9.828], [1.994, 0.681, 5.89], [9.397, 4.352, 7.543], [1.42, 6.366, 11.592], [1.077, 0.45, 11.899], [0.719, 1.148, 14.453], [7.057, 7.722, 12.283], [1.92, 7.822, 12.056], [5.011, 2.874, 6.255], [5.503, 6.865, 5.954], [4.252, 7.87, 5.962], [8.788, 7.922, 10.553], [0.497, 5.792, 12.821], [0.878, 0.996, 10.426], [9.069, 6.907, 8.268], [4.816, 9.271, 5.246], [2.606, 10.31, 11.879], [2.661, 5.387, 11.248], [8.061, 3.988, 11.062], [2.5, 8.381, 8.311], [2.096, 2.129, 6.646], [8.59, 2.023, 6.447], [3.042, 8.792, 11.421], [5.71, 4.23, 5.674], [5.738, 3.947, 8.938], [0.78, 5.423, 14.428], [7.827, 4.514, 12.562], [7.172, 1.264, 11.24], [1.496, 1.904, 15.637], [1.685, 7.072, 7.775], [0.053, 6.23, 6.037], [9.991, 10.393, 6.164], [1.025, 9.971, 6.389], [3.431, 2.796, 11.643], [6.66, 10.376, 8.625], [6.28, 5.552, 6.461], [3.852, 8.416, 7.429], [5.303, 1.534, 5.373], [3.381, 3.003, 6.221], [5.571, 2.79, 7.799], [1.128, 8.597, 5.561], [5.223, 2.511, 18.787], [5.718, 0.02, 5.82], [2.946, 6.941, 5.47], [0.929, 5.373, 19.98], [5.709, 9.803, 15.942], [6.185, 9.033, 21.785], [4.437, 10.265, 19.905], [0.893, 10.248, 19.927], [6.182, 3.786, 21.786], [7.988, 5.074, 19.967], [7.935, 3.46, 23.597], [7.935, 8.712, 23.598], [4.433, 4.901, 22.08], [1.35, 1.631, 13.037], [9.618, 1.103, 14.526], [9.47, 1.463, 19.62], [9.684, 9.034, 21.782], [0.941, 1.018, 23.545], [7.933, 10.149, 22.072], [9.638, 6.056, 19.495], [2.596, 9.699, 19.095], [6.055, 0.888, 19.39], [9.687, 1.06, 21.591], [4.435, 1.018, 23.544], [2.681, 3.788, 21.787], [7.684, 2.412, 19.509], [9.388, 0.604, 17.818], [4.435, 10.148, 22.073], [4.413, 5.602, 16.348], [0.932, 3.458, 23.605], [7.775, 6.078, 15.337], [7.458, 3.041, 15.447], [6.184, 6.311, 21.595], [2.683, 7.564, 23.176], [5.648, 5.295, 13.848], [2.683, 2.311, 23.172], [2.781, 5.804, 19.34], [9.684, 2.314, 23.173], [9.426, 7.855, 18.811], [2.713, 0.209, 16.245], [0.93, 8.711, 23.599], [0.934, 4.899, 22.079], [0.357, 8.529, 15.685], [7.232, 0.15, 14.79], [2.686, 1.064, 21.584], [4.484, 3.083, 14.254], [8.321, 9.248, 18.085], [4.43, 3.458, 23.6], [6.307, 4.078, 19.269], [1.263, 2.889, 17.582], [9.687, 3.783, 21.786], [7.927, 1.021, 23.542], [2.31, 4.478, 17.862], [0.94, 6.271, 23.548], [0.933, 10.15, 22.071], [7.88, 10.256, 19.85], [2.688, 6.314, 21.592], [2.682, 9.039, 21.79], [9.684, 6.31, 21.595], [7.936, 6.27, 23.55], [9.714, 5.387, 17.569], [8.356, 1.3, 16.173], [6.182, 1.061, 21.586], [4.435, 8.708, 23.598], [6.185, 7.562, 23.177], [9.475, 8.033, 13.963], [6.809, 0.457, 17.378], [9.684, 7.566, 23.174], [4.582, 5.027, 19.859], [5.624, 8.04, 14.993], [6.182, 2.313, 23.17], [7.936, 4.9, 22.077], [4.434, 6.268, 23.554], [9.661, 2.931, 16.694], [6.674, 8.323, 17.363], [3.43, 6.484, 13.798], [8.752, 9.841, 13.594], [9.126, 9.296, 16.185], [6.969, 4.855, 17.478], [1.261, 10.089, 14.7], [2.771, 7.703, 18.993], [4.207, 0.315, 14.789], [3.858, 4.958, 14.728], [4.176, 9.834, 17.256], [8.582, 6.347, 13.543], [1.972, 4.375, 14.657], [6.166, 6.627, 16.434], [6.448, 3.447, 13.77], [0.996, 6.707, 15.366], [5.188, 7.276, 13.234], [2.401, 1.233, 17.94], [4.033, 1.559, 13.034], [1.579, 9.253, 17.108], [9.778, 4.849, 14.707], [8.61, 4.552, 16.361], [8.924, 5.147, 10.327], [4.521, 8.6, 11.929]]}, "run_times": ["melt and quench of 2 cells with the learned potential PET-MAD, 64 runs (166 atoms): 2,144 to 5,477 s each on 4 vCPUs (AMD EPYC, Intel Xeon).", "r²SCAN relaxation, 127 runs (166 atoms): 121 to 1,001 s each on 16 vCPUs (AMD EPYC, Intel Xeon).", "HSE06 single point, 4 runs (166 atoms): 422 to 528 s each on 16 vCPUs (AMD EPYC)."]}